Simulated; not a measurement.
{"subject": "A step of wet etching: the Si–H bond of Si(GeH₃)₂(OH)–H, attacked in water by HO₂⁻, as an oxidant, with 3 further water molecules", "context": "The cluster is a free molecule that stands for one site of SiGe, with no lattice to hold it. The etchant is met in the SC-1 clean. Clusters and etchants are crossed systematically, so this needn't be a workable etch, and one step's rate isn't a film's etch rate.", "cluster_smiles": "O[Si:1]([GeH3])([GeH3])[H:2]", "etchant_smiles": "[O-:3][OH:4]", "numbered_atoms": "1 is the centre, 2 leaves it, and 3 or an atom like it attacks, and parts from 4. Protons on N, O, S and halogens are free to move, so the names are of the starting forms.", "total_charge": -1, "method": {"search": "A learned potential (OrbMol-v2), with a correction for the solvent that we fitted to DFT, searched at random for the complexes, intermediates and saddles, with protons passing directly or by way of the other molecules. It kept only paths on which the named etchant breaks the named bond, though a water may bind the centre too, and which leave the cluster's other bonds whole. So an attack by another of the molecules, on another bond or on a capping group may be faster. Most of that search ran on a quicker network that we taught to copy the potential, which then refined the lowest. All structures are closed shells, so no path by way of radicals, or of the solid's own electrons and holes, was searched.", "structures_and_vibrations": "B3LYP-D4 in PySCF, in a C-PCM continuum of water with SMD's radii (but at least 2 Å for metals), then converged the lowest candidates, followed each saddle downhill to both its ends by relaxations in short steps, and gave the vibrations, by differences of its forces. Its basis is def2-SVP on H to F, and def2-TZVP on heavier atoms without the main groups' f functions, with diffuse functions on N, chalcogens and halogens. Every structure, vibration and energy here is from DFT or beyond. ", "energies": "Final energies are single points by PySCF, in the def2-TZVPD basis with density fitting, in SMD's continuum of water at 25 °C, with SMD18's radii for Br and I and at least 2 Å for each metal. Elements past Kr have def2's scalar-relativistic core potentials, and there is no other relativity, no spin–orbit coupling and no counterpoise correction. The second continuum is C-PCM, with 1.2 times the van der Waals radii (1.32 Å for H, and at least 2.4 Å for metals) and no surface tensions. The values in a vacuum are on the same structures. There most ions with two or more negative charges don't bind their last electrons, which only the basis holds in. CCSD(T) is a composite estimate of its basis limit in a vacuum, with ωB97M-V's solvation energy added: Hartree–Fock in quadruple zeta, MP2's correlation extrapolated from triple and quadruple zeta (both by PySCF), and Psi4's DLPNO-CCSD(T) less its local MP2 in triple zeta, with its normal cut-offs, but for a tight one on pairs and looser ones on triples. The bases are jun-cc-pV(n+d)Z for H, B to F and Al to Cl, cc-pwCVnZ for the d block, and aug-cc-pwCVnZ less its highest diffuse shell for the heavier p block, with core potentials from Cu on. The d block's outer cores and the heavier p block's d shells are correlated, and other cores are frozen. On 14 small reactions of ours, the local approximation was 0.014 eV (0.6% of their mean size) from canonical CCSD(T) on average, and at most 0.04 eV (3%), and bound every complex a little too weakly.", "charges_and_bond_orders": "Charges, Wiberg's bond orders (both in intrinsic atomic orbitals) and frontier levels are ωB97M-V's in SMD. Atoms are numbered by their lines in that point's own structure, and angles are in degrees.", "free_energies": "A free energy adds to each method's energy the zero-point and thermal terms of a rigid rotor and harmonic oscillator, with Grimme's free-rotor entropy for soft modes, at 1 mol/L. Each state is the lowest arrangement that was found for it, with no symmetry number or entropy of conformers, so values are for one bond. Changes of conformer and of hydrogen bonds, the moves of protons away from an intermediate's centre or within the reactants' and products' complexes, and a metal's uptake of water are all taken to be fast.", "barriers_and_rates": "The barrier is the largest rise in free energy along the path, from the separate reactants, their complex, or any intermediate that is reached before that rise's top. B3LYP-D4, with estimated thermal terms, judges which minima off the path are so reached. But where such a minimum seemed deep enough to raise the barrier, and its way in lay within about 30 kJ/mol of that top, ωB97M-V at 25 °C settles it for all methods. Every method's barrier is along the path that is lowest by ωB97M-V, which needn't be its own lowest. Rates are Eyring's, with no tunnelling or recrossing. The continuum is that of pure water at 25 °C at every temperature, which is a rough stand-in for a hot or concentrated bath, and its own entropy is counted in the energy. Bringing molecules together costs a gas's entropy here, so a barrier from the separate reactants probably grows too fast with temperature, by roughly 15 kJ/mol in 100 K, and these rates give no reliable activation energy."}, "known_errors": "These calculations missed their check against measurements, in every method. On 31 measured rates of molecules in water, ωB97M-V's barriers are 13 kJ/mol (17%) off on average, which is over a hundredfold in rate. It orders 49 of 53 clearly different pairs of molecules' rates rightly, but its differences are about as far off as the measured ones are large. Against 19 etch rates of Si, Ge and their compounds, each taken as one site's barrier, it's 27 kJ/mol (30%) off, and orders only 16 of 21 clear pairs rightly, so it doesn't predict selectivities. Its 22 activation energies are 30 kJ/mol (51%) too low on average. No molecule tested an oxidation, fluoride's attack on Si, or any bond of Si or Ge but Si–O, and nothing tested HfO₂, ZrO₂, a low-k film or any III–V compound but AlN. For Si–Si and Si–H bonds, ωB97M-V's barriers are 4 kJ/mol (5%) off on average against five etch rates of silicon, in baths with no oxidant. In our oxidations by peroxides, ωB97M-V is on average 14 kJ/mol (about 12% of the barrier) above CCSD(T) at 100 highest saddles whose O–O is over 1.7 Å, by up to 49, but on average level with it at 292 shorter ones. So a barrier with a long O–O is probably too high, and its choice between two mechanisms with unlike O–O lengths is unreliable. The products' complex is the lowest oxidised form that was found, which may lie further steps beyond the last saddle. In our own tests, three new searches in place of the one, with an earlier and less thorough way of following them up, moved 102 barriers by 4 kJ/mol (6%) on average, 13 of them by over 10, and by at most 26. Converging and vibrating the structures again in a triple-zeta basis on every atom moved 21 smaller cases' barriers by 1.2 kJ/mol (1.4%) on average, and by at most 4. The forces leave out the grid's response. Adding it, on a finer grid, moved 34 structures' free energies by 0.3 kJ/mol on average (0.4% of a typical barrier), and by at most 3.", "separate_reactants": {"about": "The zero of every level is the cluster alone at 1 mol/L, and the etchant together with its waters at 1 mol/L, each in the continuum. The etchant's waters are arranged as in a further search, for forms with fewer hydrogen bonds, whose softer vibrations lower the free energy. ", "cluster": {"centre": "Si2", "centre's_charge": 0.78, "centre's_neighbours": [{"atoms": "Si2–H6", "group": "H, which leaves", "length_ang": 1.485, "bond_order": 0.93, "charge": -0.14}, {"atoms": "Si2–O1", "group": "OH", "length_ang": 1.675, "bond_order": 0.74, "charge": -0.91, "hydrogen_bonds_accepted": 0, "angle_from_the_leaving_atom": 104}, {"atoms": "Si2–Ge3", "group": "GeH₃", "length_ang": 2.397, "bond_order": 0.95, "charge": 0.18, "angle_from_the_leaving_atom": 110}, {"atoms": "Si2–Ge4", "group": "GeH₃", "length_ang": 2.397, "bond_order": 0.95, "charge": 0.18, "angle_from_the_leaving_atom": 110}], "highest_filled_eV": -9.087, "lowest_empty_eV": 0.9}, "etchant_with_its_waters": {"molecules": "HO₂⁻ + 3 H₂O", "highest_filled_eV": -8.871, "imaginary_modes_counted_as_real_per_cm": ["54i"]}}, "mechanism": "oxidation in several steps", "lowest_path_found": [{"point": "the reactants' complex", "molecules": "Ge₂SiH₇O⁻ + H₂O₂ + 3 H₂O", "free_energy_at_25_C_kJ_per_mol": {"ωB97M-V": -1.0, "PBE0-D3(BJ)": -5.3, "r²SCAN-D4": -7.5, "LC-ωPBE-D3(BJ)": 1.2, "ωB97M-V in C-PCM": -8.6}, "energy_without_thermal_terms_by_ωB97M-V_kJ_per_mol": -69.6, "centre": "Si2", "centre's_charge": 0.8, "centre's_neighbours": [{"atoms": "Si2–H5", "group": "H, which leaves", "length_ang": 1.499, "bond_order": 0.88, "charge": -0.18}, {"atoms": "Si2–O1", "group": "O", "length_ang": 1.62, "bond_order": 0.89, "charge": -1.01, "hydrogen_bonds_accepted": 3, "angle_from_the_leaving_atom": 112}, {"atoms": "Si2–Ge3", "group": "GeH₃", "length_ang": 2.403, "bond_order": 0.92, "charge": 0.14, "angle_from_the_leaving_atom": 106}, {"atoms": "Si2–Ge4", "group": "GeH₃", "length_ang": 2.403, "bond_order": 0.93, "charge": 0.15, "angle_from_the_leaving_atom": 106}], "imaginary_modes_counted_as_real_per_cm": ["9i"]}, {"point": "saddle 1", "what": "Between the two ends of its descents, Si2–O7 forms.", "unstable_mode_per_cm": "97i", "that_mode_mostly_changes": ["Si2–O7"], "free_energy_at_25_C_kJ_per_mol": {"ωB97M-V": 32.3, "PBE0-D3(BJ)": 37.4, "r²SCAN-D4": 30.2, "LC-ωPBE-D3(BJ)": 41.3, "ωB97M-V in C-PCM": 24.4}, "energy_without_thermal_terms_by_ωB97M-V_kJ_per_mol": -46.7, "centre": "Si2", "centre's_charge": 0.81, "centre's_neighbours": [{"atoms": "Si2–H5", "group": "H, which leaves", "length_ang": 1.509, "bond_order": 0.85, "charge": -0.21}, {"atoms": "Si2–O1", "group": "OH", "length_ang": 1.677, "bond_order": 0.74, "charge": -0.91, "hydrogen_bonds_accepted": 0, "angle_from_the_leaving_atom": 97}, {"atoms": "Si2–Ge3", "group": "GeH₃", "length_ang": 2.397, "bond_order": 0.92, "charge": 0.17, "angle_from_the_leaving_atom": 101}, {"atoms": "Si2–Ge4", "group": "GeH₃", "length_ang": 2.394, "bond_order": 0.93, "charge": 0.17, "angle_from_the_leaving_atom": 104}, {"atoms": "Si2–O7", "group": "O(O)", "length_ang": 2.399, "bond_order": 0.16, "charge": -0.54, "hydrogen_bonds_accepted": 2, "angle_from_the_leaving_atom": 176}]}, {"point": "intermediate 1", "what": "an adduct", "molecules": "Ge₂SiH₉O₃⁻ + 3 H₂O", "free_energy_at_25_C_kJ_per_mol": {"ωB97M-V": 8.7, "PBE0-D3(BJ)": 12.4, "r²SCAN-D4": 3.0, "LC-ωPBE-D3(BJ)": 26.5, "ωB97M-V in C-PCM": -6.3}, "energy_without_thermal_terms_by_ωB97M-V_kJ_per_mol": -66.9, "centre": "Si2", "centre's_charge": 1.0, "centre's_neighbours": [{"atoms": "Si2–H5", "group": "H, which leaves", "length_ang": 1.497, "bond_order": 0.84, "charge": -0.22}, {"atoms": "Si2–O1", "group": "OH", "length_ang": 1.688, "bond_order": 0.7, "charge": -0.93, "hydrogen_bonds_accepted": 0, "angle_from_the_leaving_atom": 118}, {"atoms": "Si2–Ge3", "group": "GeH₃", "length_ang": 2.553, "bond_order": 0.69, "charge": -0.02, "angle_from_the_leaving_atom": 90}, {"atoms": "Si2–Ge4", "group": "GeH₃", "length_ang": 2.424, "bond_order": 0.85, "charge": 0.11, "angle_from_the_leaving_atom": 120}, {"atoms": "Si2–O6", "group": "O(O)", "length_ang": 1.832, "bond_order": 0.47, "charge": -0.55, "hydrogen_bonds_accepted": 1, "angle_from_the_leaving_atom": 92}]}, {"point": "saddle 2", "what": "Between the two ends of its descents, H5–O7 forms, Si2–H5 breaks, O6–O7 breaks and H11 moves from O1 to O6.", "unstable_mode_per_cm": "696i", "that_mode_mostly_changes": ["H5–O7", "O6–O7"], "free_energy_at_25_C_kJ_per_mol": {"ωB97M-V": 69.0, "PBE0-D3(BJ)": 51.2, "r²SCAN-D4": 14.5, "LC-ωPBE-D3(BJ)": 95.7, "ωB97M-V in C-PCM": 61.3}, "energy_without_thermal_terms_by_ωB97M-V_kJ_per_mol": -6.1, "centre": "Si2", "centre's_charge": 0.96, "centre's_neighbours": [{"atoms": "Si2–H5", "group": "H, which leaves", "length_ang": 1.637, "bond_order": 0.5, "charge": -0.15}, {"atoms": "Si2–O1", "group": "OH", "length_ang": 1.722, "bond_order": 0.6, "charge": -0.92, "hydrogen_bonds_accepted": 1, "angle_from_the_leaving_atom": 157}, {"atoms": "Si2–Ge3", "group": "GeH₃", "length_ang": 2.4, "bond_order": 0.9, "charge": 0.15, "angle_from_the_leaving_atom": 93}, {"atoms": "Si2–Ge4", "group": "GeH₃", "length_ang": 2.406, "bond_order": 0.89, "charge": 0.12, "angle_from_the_leaving_atom": 90}, {"atoms": "Si2–O7", "group": "O(O)", "length_ang": 1.719, "bond_order": 0.63, "charge": -0.58, "hydrogen_bonds_accepted": 1, "angle_from_the_leaving_atom": 61}], "other_changing_bonds": [{"atoms": "H5–O7", "length_ang": 1.693, "bond_order": 0.23}, {"atoms": "O6–O7", "length_ang": 1.739, "bond_order": 0.68}]}, {"point": "the products' complex", "molecules": "Ge₂SiH₇O₂⁻ + 4 H₂O", "free_energy_at_25_C_kJ_per_mol": {"ωB97M-V": -426.4, "PBE0-D3(BJ)": -423.9, "r²SCAN-D4": -430.0, "LC-ωPBE-D3(BJ)": -420.8, "ωB97M-V in C-PCM": -433.7}, "energy_without_thermal_terms_by_ωB97M-V_kJ_per_mol": -511.0, "centre": "Si2", "centre's_charge": 1.18, "centre's_neighbours": [{"atoms": "Si2–H5", "group": "H(O), which leaves", "length_ang": 2.278, "bond_order": 0, "charge": 0.38}, {"atoms": "Si2–O1", "group": "O", "length_ang": 1.601, "bond_order": 0.96, "charge": -1.07, "hydrogen_bonds_accepted": 2}, {"atoms": "Si2–Ge3", "group": "GeH₃", "length_ang": 2.42, "bond_order": 0.85, "charge": 0.09}, {"atoms": "Si2–Ge4", "group": "GeH₃", "length_ang": 2.407, "bond_order": 0.88, "charge": 0.12}, {"atoms": "Si2–O6", "group": "OH", "length_ang": 1.67, "bond_order": 0.72, "charge": -0.95, "hydrogen_bonds_accepted": 0}]}], "barrier": {"at_25_C_kJ_per_mol": {"ωB97M-V": 70.0, "PBE0-D3(BJ)": 56.5, "r²SCAN-D4": 37.6, "LC-ωPBE-D3(BJ)": 95.7, "ωB97M-V in C-PCM": 70.0}, "range_over_the_methods_kJ_per_mol": 58.1, "that_range_as_percent_of_ωB97M-V's_barrier": 83, "by_ωB97M-V_it_runs": "from the reactants' complex to saddle 2", "its_parts_by_ωB97M-V_kJ_per_mol": {"energy_in_a_vacuum": 37.0, "the_continuum": 26.5, "zero_point_energy": -2.9, "thermal_enthalpy": -4.2, "minus_T_times_entropy": 13.5}, "the_same_rise_by_the_structures'_B3LYP-D4_kJ_per_mol": 68.5}, "rates": [{"celsius": 25, "barrier_by_ωB97M-V_kJ_per_mol": 70.0, "log10_of_the_rate_per_second_with_1_mol_per_L_of_etchant": {"ωB97M-V": 0.5, "PBE0-D3(BJ)": 2.9, "r²SCAN-D4": 6.2, "LC-ωPBE-D3(BJ)": -4.0, "ωB97M-V in C-PCM": 0.5}, "log10_of_the_dilute_rate_constant_from_the_separate_reactants_by_ωB97M-V_L_per_mol_s": 0.7}, {"celsius": 80, "barrier_by_ωB97M-V_kJ_per_mol": 81.2, "log10_of_the_rate_per_second_with_1_mol_per_L_of_etchant": {"ωB97M-V": 0.9, "PBE0-D3(BJ)": 3.5, "r²SCAN-D4": 6.6, "LC-ωPBE-D3(BJ)": -3.1, "ωB97M-V in C-PCM": 2.0}}], "net_reaction": {"about": "That bond's reaction with the neutral reagent, between separate molecules in the continuum with no explicit water, each at 1 mol/L but for water, which is pure. The path's own products may differ from these, as by taking up water. Against eight measured equilibria, ωB97M-V's net reactions are 28 kJ/mol (109%) too favourable for the four in which HF replaces a borate's OH, and 6 (47%) off on average for the rest.", "smiles": "OO + O[SiH]([GeH3])[GeH3] >> O + O[Si](O)([GeH3])[GeH3]", "free_energy_at_25_C_kJ_per_mol": {"ωB97M-V": -433.7, "PBE0-D3(BJ)": -425.4, "r²SCAN-D4": -428.4, "LC-ωPBE-D3(BJ)": -433.8, "CCSD(T)": -444.0, "ωB97M-V in C-PCM": -431.2}, "energy_without_thermal_terms_by_ωB97M-V_kJ_per_mol": -449.9}, "starts_in_the_search": 8247, "series": ["Si–H, with OH or GeH₃ on the centre, in which what changes is the number of GeH₃ groups on the centre", "M(OH)–H with two M′H₃ groups, in which what changes is the elements M and M′", "Si(GeH₃)₂(OH)–H with each etchant"], "structures_ang": {"the separate cluster": ["O -0.888 0.195 2.021", "Si 0.234 -0.151 0.826", "Ge 0.859 1.815 -0.393", "Ge -0.575 -1.838 -0.672", "H -1.759 0.521 1.744", "H 1.406 -0.667 1.578", "H 1.937 1.473 -1.443", "H 1.424 2.909 0.540", "H -0.359 2.405 -1.136", "H -1.830 -1.343 -1.421", "H -0.950 -3.135 0.079", "H 0.502 -2.183 -1.724"], "the reactants' complex": ["O 0.882 -0.613 0.196", "Si 0.672 -0.175 -1.349", "Ge -1.659 -0.077 -1.928", "Ge 1.644 1.966 -1.845", "H 1.304 -1.143 -2.303", "O -0.436 1.958 1.570", "O 0.739 1.232 2.000", "O -2.364 0.233 2.336", "O -1.126 -1.935 1.286", "O 3.045 -1.985 0.906", "H 0.828 0.513 1.283", "H -1.879 0.310 -3.411", "H -2.424 0.963 -1.077", "H -2.375 -1.435 -1.711", "H 0.927 3.129 -1.120", "H 1.581 2.281 -3.360", "H 3.136 2.041 -1.437", "H -1.179 1.376 1.892", "H -2.404 0.115 3.297", "H -1.962 -0.607 1.986", "H -1.653 -2.280 0.550", "H -0.347 -1.470 0.850", "H 2.227 -1.481 0.625", "H 2.822 -2.916 0.764"], "saddle 1": ["O 0.345 -2.325 -1.577", "Si -0.282 -2.105 -0.037", "Ge -2.250 -0.782 0.313", "Ge 1.306 -1.909 1.743", "H -0.849 -3.493 0.134", "O 1.747 0.035 -1.314", "O 0.550 0.101 -0.476", "O -0.591 3.719 -0.398", "O -0.892 1.550 -2.169", "O 0.943 2.044 1.257", "H 0.919 -1.578 -1.844", "H -1.987 0.602 0.944", "H -3.234 -1.523 1.257", "H -3.019 -0.529 -1.008", "H 1.632 -3.251 2.452", "H 0.810 -0.943 2.844", "H 2.658 -1.348 1.236", "H 2.450 -0.192 -0.679", "H -0.781 3.037 -1.081", "H -0.027 3.232 0.244", "H -1.787 1.180 -2.185", "H -0.385 0.961 -1.531", "H 1.891 2.240 1.260", "H 0.834 1.275 0.614"], "intermediate 1": ["O 1.382 -0.990 -0.052", "Si 0.907 0.153 -1.199", "Ge 3.362 0.818 -1.414", "Ge 0.338 2.433 -0.603", "H 0.887 -0.273 -2.633", "O -0.887 -0.170 -1.018", "O -1.300 -1.529 -1.391", "O -0.675 -2.542 1.058", "O -2.648 0.605 0.868", "O -2.165 -1.170 2.851", "H 0.672 -1.514 0.377", "H 4.337 -0.379 -1.707", "H 3.706 1.797 -2.593", "H 4.083 1.516 -0.206", "H -1.148 2.875 -0.498", "H 0.998 3.410 -1.613", "H 0.978 2.780 0.768", "H -1.226 -2.141 1.781", "H -1.181 -2.019 -0.540", "H -0.572 -3.481 1.271", "H -2.462 1.538 1.052", "H -1.982 0.349 0.174", "H -3.006 -1.594 3.082", "H -2.399 -0.471 2.185"], "saddle 2": ["O 1.583 0.195 0.507", "Si 0.640 -0.047 -0.915", "Ge 2.321 -0.317 -2.607", "Ge -0.413 -2.142 -0.378", "H -0.531 0.259 -2.016", "O 0.353 2.540 0.378", "O -0.199 1.452 -0.862", "O -2.828 1.022 0.040", "O 0.336 -0.519 2.854", "O -1.474 1.584 2.434", "H 1.507 1.153 0.732", "H 2.804 1.050 -3.159", "H 3.595 -1.053 -2.119", "H 1.796 -1.112 -3.829", "H 0.386 -3.072 0.574", "H -1.796 -1.930 0.294", "H -0.690 -2.962 -1.664", "H -2.955 0.064 -0.046", "H -1.955 1.188 -0.384", "H -2.065 1.310 1.699", "H -0.037 -1.409 2.763", "H 0.834 -0.364 2.013", "H -0.912 0.797 2.617", "H -0.303 2.311 1.073"], "the products' complex": ["O -0.153 0.363 -1.277", "Si -1.170 0.209 -0.051", "Ge -0.620 1.743 1.739", "Ge -3.459 0.608 -0.680", "H -0.326 -1.784 0.660", "O -1.205 -1.324 0.612", "O 1.075 -1.782 -2.185", "O 1.265 -2.502 0.494", "O 2.222 1.313 -0.727", "O 2.785 -0.345 1.359", "H 0.556 -0.969 -1.891", "H 0.596 1.295 2.593", "H -1.789 1.913 2.746", "H -0.285 3.172 1.241", "H -4.464 0.366 0.474", "H -3.683 2.070 -1.143", "H -3.918 -0.294 -1.855", "H 1.845 -1.780 0.838", "H 0.444 -2.321 -2.685", "H 1.281 -2.375 -0.484", "H 1.304 0.966 -0.976", "H 2.781 1.132 -1.497", "H 2.292 0.050 2.095", "H 2.626 0.277 0.600"]}, "run_times": ["search by a learned potential (OrbMol-v2) plus a model of solvation (24 atoms): 819 s on 32 vCPUs (AMD EPYC).", "convergence of saddles, with the descents to their ends, by B3LYP-D4 in C-PCM water, in PySCF, 2 runs (24 atoms): 674 to 933 s each on 8 vCPUs (AMD EPYC).", "relaxation of the lowest candidates by B3LYP-D4 in C-PCM water, in PySCF, 3 runs (24 atoms): 336 to 397 s each on 8 vCPUs (AMD EPYC).", "vibrations by B3LYP-D4 in C-PCM water, in PySCF, 6 runs (13 to 24 atoms): 135 to 1,055 s each on 16 vCPUs (AMD EPYC, Intel Xeon).", "search by a learned potential (OrbMol-v2) plus a model of solvation, 3 runs (12 to 13 atoms): 19 to 329 s each on 16 vCPUs (AMD EPYC, Intel Xeon).", "relaxation of the lowest candidates by B3LYP-D4 in C-PCM water, in PySCF, 5 runs (3 to 13 atoms): 17 to 197 s each on 4 vCPUs (AMD EPYC).", "vibrations by B3LYP-D4 in C-PCM water, in PySCF, 4 runs (3 to 12 atoms): 7 to 295 s each on 4 vCPUs (AMD EPYC).", "search by a learned potential (OrbMol-v2) plus a model of solvation, 2 runs (3 to 4 atoms): 10 to 60 s each on 4 vCPUs (AMD EPYC).", "def2-TZVPD single points in PySCF, in four functionals in SMD water, and in ωB97M-V also in C-PCM and a vacuum, 10 runs (3 to 24 atoms): 18 to 1,019 s each on 4 vCPUs (AMD EPYC, Intel Xeon)."]}